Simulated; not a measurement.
{"formula": "AgS2O7", "space_group": "P-1", "property": "relaxed structure and formation energy", "method": {"name": "r²SCAN", "program": "dft", "known_error": "On oxides and halides in our tests, it missed measured formation enthalpies by 0.07 eV per atom and volumes by 1% on average. Its competing phases and elements may have used any of our builds. Put on one zero, their energies agreed within 0.13 meV per atom in nine of ten, but about one magnetic run in fifty ended in another state."}, "notes": ["The hull is built from a list of measured and predicted phases of these elements, in the same method. Most of those were relaxed by a learned potential and then loosely by DFT, which in a few left the potential's cell as it was.", "In our tests the cohesive energies of 22 transition metals missed by 0.4 eV per atom on average, and a compound carries its elements' errors in proportion.", "A label such as Ag1 counts that element's sites, in the structure's order.", "The formation energy is relative to fcc Ag, orthorhombic S₈ and O₂ molecules.", "Our list of phases has no other structure of this formula, so none was compared.", "r²SCAN can choose the wrong magnetic order, or give one to a crystal that really has none."], "caution": "Some of these results are doubtful; see the notes after them.", "values": {"formation_energy_eV_per_atom": -1.073, "energy_above_hull_meV_per_atom": 0, "cohesive_energy_eV_per_atom": 3.94, "band_gap_eV": 0.61, "gap_is_direct": true, "least_direct_gap_eV": 0.61, "density_g_per_cm3": 3.09, "volume_Å3_per_atom": 15.24, "magnetic_order": "ferrimagnetic", "kind_of_order_is_decided_in_this_method": true, "net_moment_μB_per_formula_unit": 0.0, "dimensions_of_bonding": 3, "is_polar": false, "nearest_neighbours_Å": {"S–O": 1.42, "Ag–O": 2.15}, "neighbours": {"Ag1 and Ag2": "6 O (4 at 2.15 to 2.17 and 2 at 2.56 to 2.61 Å) [AgO₆ octahedron, uneven bonds, angles 76 to 104°]", "S1": "4 O (1 at 1.43, 2 at 1.46 and 1 at 1.64 Å)", "S2": "4 O at 1.42 to 1.64 Å", "O1 and O7": "1 S at 1.42 to 1.43 Å and 1 Ag at 2.56 to 2.61 Å (S–O–Ag 126 to 155°)", "O2, O3, O5 and O6": "1 S at 1.46 to 1.47 Å and 1 Ag at 2.15 to 2.17 Å (S–O–Ag 129 to 139°)", "O4": "2 S at 1.64 Å (124° apart)"}, "lowest_mixture_of_other_formulas": [{"formula": "AgSO4", "space_group": "C2/c", "share_of_atoms": 0.6, "formation_energy_eV_per_atom": -1.013, "structure_is_from": "the Materials Project"}, {"formula": "SO3", "space_group": "P2_1/c", "share_of_atoms": 0.4, "formation_energy_eV_per_atom": -1.117, "structure_is_from": "the Materials Project"}], "energy_above_that_mixture_meV_per_atom": -18}, "structure": {"cell": {"a": 5.218, "b": 6.884, "c": 8.715, "alpha": 90.74, "beta": 94.06, "gamma": 102.46}, "sites": [["Ag", "1a", 0, 0, 0], ["Ag", "1h", 0.5, 0.5, 0.5], ["S", "2i", 0.0433, 0.6344, 0.2548], ["S", "2i", 0.3224, 0.7462, 0.7933], ["O", "2i", 0.086, 0.2981, 0.6223], ["O", "2i", 0.1303, 0.8726, 0.8017], ["O", "2i", 0.1375, 0.779, 0.1398], ["O", "2i", 0.1796, 0.5267, 0.8507], ["O", "2i", 0.2483, 0.5256, 0.2978], ["O", "2i", 0.3626, 0.7233, 0.6301], ["O", "2i", 0.451, 0.2048, 0.1009]], "relaxed_in": "r²SCAN", "before_relaxation": {"source": "a guess, made by putting other elements into another crystal's structure, and relaxing or resizing it with learned potentials", "space_group": "P-1", "cell": {"a": 5.229, "b": 7.012, "c": 8.676, "alpha": 93.04, "beta": 94.18, "gamma": 103.6}, "sites": [["Ag", "1a", 0, 0, 0], ["Ag", "1h", 0.5, 0.5, 0.5], ["S", "2i", 0.058, 0.6452, 0.2582], ["S", "2i", 0.3117, 0.7382, 0.7967], ["O", "2i", 0.0645, 0.2938, 0.6123], ["O", "2i", 0.1163, 0.8582, 0.8023], ["O", "2i", 0.1376, 0.7872, 0.1441], ["O", "2i", 0.1708, 0.5217, 0.8483], ["O", "2i", 0.2754, 0.5498, 0.2916], ["O", "2i", 0.3573, 0.7158, 0.6326], ["O", "2i", 0.4644, 0.2051, 0.0929]]}}, "notes_on_the_results": {"notes": ["DFT reaches this structure both by itself and after a learned potential has taken the relaxation's first steps. No distortion of lower symmetry was looked for, except any that an order of spins or orbitals brings, so the crystal may be unstable against one.", "Through its 6 O, each Ag shares corners with 6 S. Through its 4 O, each S shares corners with 3 Ag and 1 S (S–O–S 124°).", "Its opposed Ag moments are equal, as in an antiferromagnet, and it counts as ferrimagnetic only because no symmetry relates their sites.", "The band gap is direct, at a point near k = (−0.13, 0.24, 0.39). Both edges of the gap belong to the spin of the positive moments. The valence bands are as high at a point near k = (−0.01, 0.33, 0.38), to within 0.01 eV. Here k is in the reciprocal axes of the conventional cell.", "Without a U, the gap in r²SCAN of a compound with moments on an open d shell can be several times too narrow."]}, "run_times": {"relaxation_and_ground_state": ["The learned potential PET-MAD, first guess at the structure, which DFT may not use (20 atoms): 13 s on 4 vCPUs (AMD EPYC).", "r²SCAN single point, 44 runs: from 7 s (20 atoms, 72 k-points, light settings) to 44 s (40 atoms, 80 k-points, spin-polarised) on 16 vCPUs (AMD EPYC), summing to 14 min.", "r²SCAN relaxation, 8 runs (20 atoms, spin-polarised): from 14 s (72 k-points, 2 steps) to 2.7 min (140 k-points, 23 steps) on 16 vCPUs (AMD EPYC), summing to 8.9 min.", "r²SCAN single point with band energies, 3 runs (20 atoms, 140 k-points, spin-polarised): from 32 s (bands at 60 k-points) to 57 s (bands at 242 k-points) on 16 vCPUs (AMD EPYC), summing to 2.0 min.", "Together these used 6.6 vCPU-hours."]}}